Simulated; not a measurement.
{"material": "amorphous SiO₂/largely crystalline HfO₂ with an oxide layer of 75% Lu and 25% La", "family": "dipole layers between amorphous silica and largely crystalline hafnia", "design": {"dopant": "La", "codopant": "Lu", "share": 75}, "added_cations_1e14_per_cm2": {"La": 1.81, "Lu": 5.44}, "method": "Learned potentials made this structure. NEP89 quenched the two films, and PET-MAD relaxed them, and then, with every mass set to 25 u, melted the middle of the stack at 5000 K, held it at 3200 K for 4.5 ps, cooled it to 1400 K in 9 ps and then to 100 K, and relaxed it. r²SCAN at 500 eV (PAW, Γ point, dipole correction) then relaxed it for up to 12 steps, towards 0.12 eV/Å. Atoms tagged 0 stayed where the potentials put them, and those tagged 2 moved as one body. The undoped stacks' and crystalline oxides' values were calculated beforehand in the DFT code, with the same PAW files. A threshold shift is the vacuum step of a blank, which is the same stack with a layer of HfO₂, less this stack's.", "check_against_measurements": "This method missed its check: for six elements, differences between mean shifts were 0.32 V off, where 0.25 was allowed and predicting no change gives 0.44. That supports a large change's direction, and not its size. The other quantities are unchecked. No measured shift was compared for Lu.", "limits": "There is no silicon channel, gate metal or fixed charge, and the layer was put at the interface by hand. The potentials have no explicit long-range electrostatics. PET-MAD's energies favour large dipoles more than r²SCAN's do, so it probably exaggerates differences between layers. The slab's free faces can set its gap. The melt's height is fixed by an assumed volume for each oxide, which the added thickness mostly repeats.", "note": "This is one small glass. Its step scatters from glass to glass by 0.6 to 1.2 V, depending on the layer, so only the mean of many is a prediction. A state's shares are as the DFT code divides it among the atoms, and another division would give other shares.", "zero_of_the_shifts": "The blank only adds HfO₂ to HfO₂, which should shift nothing, yet its vacuum step lies 0.26 ± 0.05 V from that of the stack with no layer, for an unknown cause. So the zero of these shifts is unsure by about that much, and those from the blank were mostly more negative than the measured ones.", "threshold_shift_of_all_cells_V": {"mean": -0.294, "standard_error": 0.073, "cells": 128, "mean_from_the_stack_with_no_layer": -0.029}, "r2SCAN": {"vacuum_step_hafnia_less_silica_eV": -0.781, "slab_gap_eV": 4.239, "highest_filled_state_shares": {"O": 0.95, "Si": 0.0, "Hf": 0.04, "Lu": 0.0, "La": 0.0}, "lowest_empty_state_shares": {"O": 0.46, "Si": 0.01, "Hf": 0.2, "Lu": 0.07, "La": 0.25}, "threshold_shift_V": 0.047, "largest_force_left_eV_per_angstrom": 0.061, "dopants": {"La": {"effective_coordination_number": 4.72, "oxygen_bond_angstrom": 2.382, "share_of_its_oxygens_on_Si": 0.33, "share_of_its_oxygens_on_Hf": 0.67}, "Lu": {"effective_coordination_number": 5.4, "oxygen_bond_angstrom": 2.219, "share_of_its_oxygens_on_Si": 0.6, "share_of_its_oxygens_on_Hf": 0.6}}, "Si_O_Si_bridges": 39, "oxygens_on_one_Si": 18, "O_O_bonds": 0}, "structure_from_the_learned_potentials": {"cell_angstrom": [10.5, 10.5, 29.0], "elements": "O O Si O O O O O O O Si O O O Si Si O O Si Si O O Si Si O O Si O Si Si O Si Si Si Si Si O Si Si O Si O Si O O O O O Si O O O O O O Si O O O O O O O Si O O Si O O O O O O Hf Hf Hf O O O Hf O O O O O Hf O O O Hf Hf Hf O O O Hf O O O O O Hf O O O O O O O Hf O O O O Hf O Hf O O Hf Hf O O O Hf O O O O O Hf O Hf Hf Hf Hf O Hf O O O Hf O Hf O O O Lu O Lu Lu O O La O La O O O O Lu Lu O Lu", "tags": "10100010110100101111011010000011100011111111101011110000100000100001011122112221211122111112122221211212212122121111121221112222222111121112222111111111111111111111", "positions_angstrom": [[8.462, 8.642, 9.978], [10.096, 2.97, 5.981], [2.09, 10.152, 10.972], [10.276, 7.886, 8.104], [8.275, 9.634, 7.461], [0.673, 5.413, 7.223], [8.692, 5.156, 10.109], [6.567, 9.819, 5.316], [0.542, 6.052, 9.517], [1.496, 0.196, 12.374], [7.968, 6.648, 6.33], [6.316, 6.151, 13.603], [10.433, 0.871, 7.526], [6.603, 4.826, 8.322], [7.178, 5.85, 12.252], [10.237, 1.318, 5.971], [4.025, 2.464, 14.402], [5.935, 2.536, 12.694], [3.075, 8.515, 15.697], [2.213, 4.623, 11.169], [8.426, 7.992, 5.474], [3.32, 0.676, 10.509], [5.358, 1.624, 13.929], [3.906, 7.888, 7.88], [2.893, 6.0, 10.528], [9.047, 0.356, 5.347], [1.273, 0.52, 8.357], [5.052, 3.951, 6.501], [8.095, 9.594, 5.848], [8.754, 8.41, 8.413], [7.046, 3.196, 10.451], [3.528, 7.486, 10.881], [3.224, 2.127, 9.694], [2.573, 0.771, 5.817], [4.541, 2.48, 6.952], [5.128, 10.182, 5.981], [2.295, 8.547, 11.287], [7.388, 2.917, 12.038], [8.357, 8.575, 11.61], [8.364, 6.985, 12.198], [7.151, 4.688, 9.816], [4.472, 7.453, 12.166], [0.577, 2.471, 15.515], [3.191, 3.373, 10.731], [2.272, 4.901, 12.752], [2.347, 10.496, 7.252], [4.738, 0.134, 13.656], [4.578, 6.407, 7.731], [10.164, 4.66, 9.673], [0.699, 4.027, 10.764], [6.356, 5.688, 10.86], [8.513, 1.852, 12.313], [7.896, 7.128, 7.899], [5.435, 1.147, 6.663], [3.135, 2.264, 6.155], [9.962, 4.317, 6.943], [7.068, 9.245, 12.235], [4.354, 2.448, 8.558], [2.32, 7.533, 7.642], [6.473, 6.124, 5.973], [8.878, 5.3, 6.22], [1.109, 0.936, 5.136], [4.073, 8.194, 9.481], [0.96, 6.769, 8.117], [9.624, 3.639, 8.39], [4.681, 8.892, 6.867], [5.628, 5.337, 7.124], [1.814, 1.972, 8.9], [3.78, 10.468, 5.057], [9.736, 9.191, 12.216], [10.31, 6.661, 14.895], [1.074, 10.113, 9.671], [5.76, 5.716, 21.932], [7.015, 2.214, 23.514], [8.238, 4.469, 17.923], [5.642, 2.021, 19.652], [8.484, 5.718, 22.119], [5.761, 2.215, 21.931], [5.723, 0.466, 23.888], [5.87, 9.398, 19.827], [5.722, 7.471, 23.888], [4.463, 0.427, 20.311], [3.018, 10.05, 16.277], [7.151, 8.039, 15.331], [0.468, 3.967, 23.88], [9.6, 7.467, 22.406], [2.14, 9.453, 19.178], [9.988, 7.473, 20.289], [9.981, 3.973, 20.262], [2.562, 0.689, 17.999], [7.718, 1.973, 16.508], [7.017, 9.213, 23.514], [9.763, 0.411, 20.323], [3.236, 2.218, 22.128], [5.764, 9.212, 21.93], [9.598, 3.967, 22.406], [0.469, 0.466, 23.881], [7.949, 10.499, 16.916], [8.485, 9.216, 22.12], [0.392, 0.448, 18.068], [1.865, 1.804, 16.306], [4.348, 7.47, 22.418], [6.485, 1.551, 15.053], [8.165, 7.465, 23.936], [2.91, 3.967, 23.94], [4.505, 7.517, 20.364], [5.722, 3.969, 23.889], [2.801, 5.113, 15.94], [8.163, 3.967, 23.932], [1.76, 9.216, 23.513], [6.84, 7.729, 19.118], [0.468, 7.467, 23.881], [9.676, 1.573, 15.618], [10.043, 8.516, 17.859], [5.849, 5.93, 19.821], [9.213, 2.641, 18.055], [0.264, 5.735, 19.784], [0.511, 5.711, 21.924], [10.029, 5.557, 17.886], [1.762, 5.714, 23.512], [7.017, 5.717, 23.513], [7.523, 4.994, 19.659], [6.932, 0.524, 19.587], [4.764, 4.036, 20.068], [9.598, 0.468, 22.407], [3.233, 9.219, 22.128], [2.909, 0.467, 23.943], [3.234, 5.718, 22.126], [0.508, 2.215, 21.926], [8.164, 0.465, 23.935], [4.349, 0.468, 22.419], [8.035, 3.954, 15.894], [6.159, 7.711, 17.065], [0.183, 9.287, 19.58], [9.776, 10.011, 16.62], [4.35, 3.969, 22.416], [6.634, 2.922, 18.0], [10.441, 2.123, 19.509], [1.826, 2.405, 19.0], [0.51, 9.212, 21.926], [8.481, 2.216, 22.119], [1.762, 2.216, 23.512], [2.908, 7.467, 23.941], [0.921, 5.86, 16.366], [4.861, 9.058, 18.084], [2.007, 5.836, 18.868], [4.558, 7.849, 15.61], [2.652, 0.694, 14.337], [4.234, 1.805, 18.128], [9.994, 0.742, 13.198], [8.099, 6.036, 15.053], [2.545, 8.698, 14.186], [4.831, 6.175, 18.022], [3.457, 4.004, 17.964], [0.987, 2.124, 13.979], [4.02, 4.857, 14.047], [10.499, 9.712, 14.752], [2.111, 7.617, 16.65], [7.849, 4.404, 12.659], [0.4, 4.003, 15.891], [3.246, 7.663, 18.645], [5.666, 8.553, 13.619], [7.348, 6.091, 17.011], [0.615, 8.163, 13.488]]}, "structure_after_r2SCAN": {"cell_angstrom": [10.5, 10.5, 29.0], "elements": "O O Si O O O O O O O Si O O O Si Si O O Si Si O O Si Si O O Si O Si Si O Si Si Si Si Si O Si Si O Si O Si O O O O O Si O O O O O O Si O O O O O O O Si O O Si O O O O O O Hf Hf Hf O O O Hf O O O O O Hf O O O Hf Hf Hf O O O Hf O O O O O Hf O O O O O O O Hf O O O O Hf O Hf O O Hf Hf O O O Hf O O O O O Hf O Hf Hf Hf Hf O Hf O O O Hf O Hf O O O Lu O Lu Lu O O La O La O O O O Lu Lu O Lu", "tags": "10100010110100101111011010000011100011111111101011110000100000100001011122112221211122111112122221211212212122121111121221112222222111121112222111111111111111111111", "positions_angstrom": [[8.5, 8.642, 9.971], [10.096, 2.97, 5.981], [2.134, 10.125, 10.92], [10.276, 7.886, 8.104], [8.275, 9.634, 7.461], [0.673, 5.413, 7.223], [8.714, 5.226, 10.061], [6.567, 9.819, 5.316], [0.562, 6.061, 9.522], [1.539, 0.186, 12.308], [7.968, 6.648, 6.33], [6.387, 6.166, 13.571], [10.433, 0.871, 7.526], [6.603, 4.826, 8.322], [7.226, 5.832, 12.216], [10.237, 1.318, 5.971], [4.115, 2.594, 14.215], [5.998, 2.451, 12.47], [3.162, 8.72, 15.613], [2.209, 4.618, 11.132], [8.426, 7.992, 5.474], [3.368, 0.636, 10.464], [5.447, 1.726, 13.816], [3.906, 7.888, 7.88], [2.924, 5.96, 10.436], [9.047, 0.356, 5.347], [1.273, 0.52, 8.357], [5.052, 3.951, 6.501], [8.095, 9.594, 5.848], [8.754, 8.41, 8.413], [7.142, 3.183, 10.311], [3.533, 7.433, 10.849], [3.238, 2.109, 9.696], [2.573, 0.771, 5.817], [4.541, 2.48, 6.952], [5.128, 10.182, 5.981], [2.311, 8.515, 11.265], [7.451, 2.888, 11.891], [8.37, 8.577, 11.596], [8.409, 6.979, 12.173], [7.188, 4.707, 9.786], [4.444, 7.353, 12.157], [0.706, 2.687, 15.34], [3.185, 3.346, 10.744], [2.246, 4.997, 12.687], [2.347, 10.496, 7.252], [4.841, 0.22, 13.644], [4.578, 6.407, 7.731], [10.172, 4.672, 9.657], [0.703, 4.01, 10.725], [6.374, 5.679, 10.841], [8.597, 1.846, 12.15], [7.896, 7.128, 7.899], [5.435, 1.147, 6.663], [3.135, 2.264, 6.155], [9.962, 4.317, 6.943], [7.021, 9.204, 12.122], [4.354, 2.448, 8.558], [2.32, 7.533, 7.642], [6.473, 6.124, 5.973], [8.878, 5.3, 6.22], [1.109, 0.936, 5.136], [4.088, 8.19, 9.479], [0.96, 6.769, 8.117], [9.624, 3.639, 8.39], [4.681, 8.892, 6.867], [5.628, 5.337, 7.124], [1.817, 1.96, 8.916], [3.78, 10.468, 5.057], [9.705, 9.248, 12.23], [10.436, 6.867, 14.782], [1.099, 10.076, 9.645], [5.865, 6.057, 21.8], [7.12, 2.555, 23.381], [8.321, 4.723, 17.8], [5.757, 2.328, 19.517], [8.588, 6.059, 21.986], [5.866, 2.556, 21.799], [5.828, 0.806, 23.756], [5.963, 9.706, 19.694], [5.826, 7.812, 23.755], [4.552, 0.753, 20.163], [3.092, 10.251, 16.185], [7.208, 8.247, 15.166], [0.573, 4.308, 23.747], [9.704, 7.808, 22.274], [2.264, 9.733, 19.073], [10.09, 7.806, 20.172], [10.093, 4.286, 20.124], [2.71, 0.961, 17.888], [7.85, 2.222, 16.364], [7.122, 9.554, 23.381], [9.871, 0.746, 20.191], [3.34, 2.558, 21.995], [5.868, 9.552, 21.797], [9.702, 4.307, 22.273], [0.574, 0.807, 23.748], [8.095, 10.746, 16.771], [8.59, 9.556, 21.987], [0.532, 0.731, 17.968], [1.971, 2.002, 16.147], [4.452, 7.81, 22.285], [6.587, 1.816, 14.929], [8.269, 7.806, 23.804], [3.014, 4.308, 23.807], [4.614, 7.847, 20.238], [5.826, 4.31, 23.756], [2.926, 5.349, 15.821], [8.267, 4.308, 23.799], [1.865, 9.556, 23.381], [6.949, 8.04, 18.998], [0.572, 7.807, 23.748], [9.791, 1.806, 15.46], [10.165, 8.798, 17.767], [5.976, 6.244, 19.709], [9.356, 2.922, 17.904], [0.32, 6.061, 19.634], [0.616, 6.052, 21.791], [10.122, 5.815, 17.734], [1.866, 6.055, 23.38], [7.121, 6.058, 23.38], [7.639, 5.291, 19.54], [7.033, 0.827, 19.461], [4.888, 4.352, 19.95], [9.703, 0.808, 22.275], [3.338, 9.56, 21.995], [3.013, 0.808, 23.81], [3.338, 6.059, 21.994], [0.612, 2.555, 21.793], [8.269, 0.806, 23.802], [4.454, 0.808, 22.286], [8.171, 4.207, 15.765], [6.269, 7.987, 16.949], [0.306, 9.613, 19.477], [9.939, 10.276, 16.522], [4.454, 4.31, 22.284], [6.776, 3.193, 17.87], [10.573, 2.438, 19.368], [1.964, 2.69, 18.856], [0.615, 9.553, 21.793], [8.586, 2.557, 21.987], [1.867, 2.557, 23.379], [3.012, 7.808, 23.808], [1.023, 6.069, 16.243], [4.965, 9.351, 17.954], [2.082, 6.124, 18.763], [4.643, 8.051, 15.565], [2.726, 0.836, 14.238], [4.369, 2.107, 17.975], [10.084, 0.856, 13.128], [8.211, 6.274, 14.942], [2.71, 8.861, 14.077], [4.939, 6.462, 17.931], [3.57, 4.31, 17.874], [1.096, 2.284, 13.808], [4.082, 5.004, 13.9], [10.708, 9.889, 14.69], [2.184, 7.836, 16.551], [7.869, 4.364, 12.552], [0.535, 4.217, 15.722], [3.343, 7.937, 18.53], [5.636, 8.626, 13.542], [7.431, 6.346, 16.899], [0.765, 8.322, 13.372]]}, "run_times": ["melt and quench of 2 cells with the learned potential PET-MAD, 64 runs (164 atoms): 2,063 to 4,478 s each on 4 vCPUs (AMD EPYC, Intel Xeon).", "r²SCAN relaxation, 128 runs (164 atoms): 134 to 1,118 s each on 16 vCPUs (AMD EPYC, Intel Xeon).", "HSE06 single point, 4 runs (164 atoms): 460 to 933 s each on 16 vCPUs (AMD EPYC, Intel Xeon)."]}